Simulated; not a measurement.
{"material": "amorphous Si₀.₈Zr₀.₂O₂ on Si", "family": "amorphous insulators on silicon, germanium and other cubic channels", "design": {"channel": "Si", "host": "Si", "guest": "Zr", "share": 0.2, "nitrogen": 0}, "what": "one cell of amorphous Si₀.₈Zr₀.₂O₂", "formula": "Zr7O70Si28", "method": "Quenched from the melt with the learned potential PET-MAD, which also gave the vibrations, and relaxed with its cell in r²SCAN (our DFT code). The gap with vibrations is from one snapshot, so its difference from the gap at rest is noisy. A gap is at Γ. It passes over one filled level for every 20 anions, and up to as many empty ones that are spread over fewer than ten atoms. The optical permittivity is from r²SCAN in VASP.", "check_against_measurements": {"summary": "This method failed its check, against internal photoemission from one group on 12 channels and photoemission from seven groups on silicon. Between channels, a change in the insulator's conduction edge over the channel's valence edge was 0.68 eV off (root mean square), where 0.5 was allowed and predicting no change gives 0.70. A change of insulator was 0.69 eV off for electrons, against 0.64, and 0.87 for holes, against 0.92. Without silica, both were about twice as far off as predicting no change. Against internal photoemission, the conduction edges of insulators other than silica lay 0.5 eV too low on silicon, on average, and 0.5 eV too high on germanium. Barriers for holes were 0.7 eV too high on average, and Al₂O₃'s and HfO₂'s on silicon 0.9 to 2.3 eV too high. Nine of the alloy channels weren't compared, SiGe among them. The channel's gap, which the barrier for electrons subtracts, is unchecked, as are the density, the permittivity and the bonds.", "properties": {}}, "caveats": ["By our own rule, a cell is partly crystallised if its cations' strongest Bragg peak is over half a perfect crystal's. Glassy ones have 0.15 to 0.4 of it, and some lie between.", "The hybrid's gaps of these glasses can miss those of real films by about 2 eV either way. Silica's is 9.9 eV against a measured 8.9 (Afanas'ev and Stesmans, 2000)."], "quench_ps": 13.8, "partly_crystallised": false, "density_g_cm3": 2.504, "optical_permittivity_zz": 2.303, "gap_ev": {"r2scan": 5.856, "hse06": 6.878, "dielectric_dependent_pbe0": 9.574, "dielectric_dependent_pbe0_with_vibrations": 9.134}, "cations": {"Si": {"anions_around": 4.0, "median_bond_angstrom": 1.626}, "Zr": {"anions_around": 5.571, "median_bond_angstrom": 2.037}}, "largest_force_left_ev_angstrom": 0.03, "structure_from_learned_potential": {"lattice_angstrom": [[11.835, 0.0, 0.0], [0.0, 11.835, 0.0], [0.0, 0.0, 11.835]], "sites_fractional": [["Si", 0.9449, 0.7312, 0.78], ["O", 0.0697, 0.3595, 0.6975], ["O", 0.4324, 0.1735, 0.8451], ["Si", 0.3236, 0.7962, 0.4282], ["O", 0.5185, 0.992, 0.4276], ["O", 0.2901, 0.3026, 0.9824], ["O", 0.0936, 0.7546, 0.5752], ["O", 0.9682, 0.2983, 0.8786], ["O", 0.3457, 0.0048, 0.231], ["O", 0.0484, 0.7883, 0.851], ["O", 0.0986, 0.9635, 0.9757], ["O", 0.3341, 0.7184, 0.5357], ["O", 0.7263, 0.2762, 0.1277], ["O", 0.3459, 0.1399, 0.4255], ["Zr", 0.2343, 0.1224, 0.3033], ["Si", 0.4051, 0.0351, 0.4914], ["Zr", 0.264, 0.9463, 0.0804], ["O", 0.9411, 0.3562, 0.5], ["Si", 0.9196, 0.8302, 0.3197], ["Si", 0.9768, 0.0472, 0.4264], ["O", 0.9083, 0.8159, 0.6762], ["Si", 0.9446, 0.3569, 0.7535], ["Si", 0.0968, 0.6246, 0.6227], ["O", 0.7338, 0.2853, 0.5271], ["O", 0.1693, 0.951, 0.7514], ["O", 0.6384, 0.5092, 0.574], ["O", 0.138, 0.021, 0.1815], ["Si", 0.3572, 0.7073, 0.1089], ["O", 0.4796, 0.3617, 0.523], ["O", 0.104, 0.208, 0.0401], ["O", 0.2651, 0.8504, 0.9233], ["O", 0.0343, 0.8031, 0.2488], ["Si", 0.7518, 0.03, 0.9466], ["Si", 0.7366, 0.7671, 0.932], ["O", 0.4428, 0.7798, 0.3541], ["Zr", 0.4459, 0.7931, 0.8945], ["O", 0.5872, 0.1217, 0.235], ["O", 0.3158, 0.0852, 0.0112], ["O", 0.4023, 0.6255, 0.2094], ["Si", 0.1972, 0.2998, 0.0849], ["Si", 0.1747, 0.2932, 0.6333], ["O", 0.9214, 0.4144, 0.1643], ["Si", 0.9228, 0.1767, 0.8289], ["Si", 0.1396, 0.0838, 0.7417], ["Si", 0.4927, 0.6548, 0.3095], ["Zr", 0.5124, 0.9738, 0.2638], ["O", 0.0688, 0.4084, 0.3279], ["Si", 0.528, 0.0917, 0.9102], ["O", 0.8518, 0.451, 0.7342], ["O", 0.4078, 0.8373, 0.103], ["Zr", 0.7113, 0.3838, 0.6563], ["Si", 0.143, 0.8838, 0.8704], ["Si", 0.3451, 0.651, 0.6529], ["Si", 0.8439, 0.2696, 0.4519], ["O", 0.8143, 0.3086, 0.3256], ["O", 0.8152, 0.7736, 0.257], ["O", 0.7797, 0.8996, 0.9297], ["O", 0.8622, 0.2389, 0.7206], ["O", 0.4289, 0.5475, 0.627], ["O", 0.2189, 0.6013, 0.6785], ["O", 0.8373, 0.704, 0.8601], ["O", 0.9209, 0.186, 0.1749], ["O", 0.2968, 0.3154, 0.687], ["O", 0.6288, 0.8758, 0.198], ["O", 0.2204, 0.7401, 0.1347], ["O", 0.0002, 0.6196, 0.721], ["O", 0.1524, 0.1559, 0.6267], ["O", 0.6179, 0.6665, 0.2557], ["Si", 0.5097, 0.4955, 0.5287], ["O", 0.6589, 0.0831, 0.8607], ["O", 0.7264, 0.0567, 0.0774], ["O", 0.0681, 0.5396, 0.5182], ["O", 0.1371, 0.42, 0.109], ["O", 0.0896, 0.1083, 0.3858], ["O", 0.8848, 0.1403, 0.4613], ["O", 0.2465, 0.2543, 0.2034], ["O", 0.0039, 0.9634, 0.5336], ["O", 0.4851, 0.9634, 0.9126], ["O", 0.6119, 0.7554, 0.8815], ["O", 0.5471, 0.1666, 0.0257], ["O", 0.7316, 0.7234, 0.0627], ["O", 0.1672, 0.3399, 0.5052], ["O", 0.9193, 0.9679, 0.3268], ["Si", 0.3118, 0.1837, 0.9171], ["Si", 0.0601, 0.4141, 0.4632], ["O", 0.219, 0.7459, 0.352], ["O", 0.315, 0.9272, 0.4701], ["O", 0.4902, 0.5621, 0.4086], ["O", 0.8695, 0.1038, 0.9323], ["Si", 0.1377, 0.7149, 0.2443], ["O", 0.0754, 0.5943, 0.2249], ["Si", 0.6972, 0.7596, 0.1906], ["Si", 0.0471, 0.4609, 0.204], ["Zr", 0.016, 0.0827, 0.0851], ["Si", 0.9805, 0.8312, 0.5599], ["O", 0.2113, 0.1559, 0.8316], ["O", 0.3888, 0.6595, 0.9876], ["O", 0.918, 0.7816, 0.4479], ["O", 0.5848, 0.3087, 0.7299], ["Si", 0.6469, 0.1624, 0.1209], ["O", 0.0089, 0.0866, 0.7786], ["O", 0.4344, 0.0865, 0.614], ["Zr", 0.4487, 0.2543, 0.6491], ["Si", 0.847, 0.2991, 0.1944], ["O", 0.3922, 0.7337, 0.7491]]}, "structure_after_r2scan": {"lattice_angstrom": [[11.732, -0.451, 0.166], [-0.451, 11.76, -0.433], [0.166, -0.433, 12.267]], "sites_fractional": [["Si", 0.9381, 0.7279, 0.769], ["O", 0.0515, 0.3663, 0.6981], ["O", 0.4636, 0.1754, 0.8678], ["Si", 0.3227, 0.7956, 0.4244], ["O", 0.5087, 0.9999, 0.4202], ["O", 0.3288, 0.3115, 0.0087], ["O", 0.0867, 0.7577, 0.5702], ["O", 0.9449, 0.327, 0.8845], ["O", 0.3447, 0.0127, 0.2294], ["O", 0.0487, 0.7888, 0.8325], ["O", 0.1005, 0.9461, 0.985], ["O", 0.3441, 0.7414, 0.5354], ["O", 0.7415, 0.2606, 0.1359], ["O", 0.3456, 0.1507, 0.4335], ["Zr", 0.2369, 0.1276, 0.3038], ["Si", 0.3951, 0.0388, 0.4847], ["Zr", 0.2668, 0.9509, 0.0791], ["O", 0.9249, 0.3698, 0.4947], ["Si", 0.9148, 0.8204, 0.3292], ["Si", 0.977, 0.0403, 0.4393], ["O", 0.9002, 0.8074, 0.6735], ["Si", 0.9238, 0.3444, 0.7523], ["Si", 0.0949, 0.6314, 0.6159], ["O", 0.7237, 0.2705, 0.5222], ["O", 0.1747, 0.9705, 0.7732], ["O", 0.6308, 0.5179, 0.5359], ["O", 0.1431, 0.0373, 0.1711], ["Si", 0.3482, 0.7095, 0.107], ["O", 0.4601, 0.3704, 0.4777], ["O", 0.1226, 0.2306, 0.0438], ["O", 0.2658, 0.8464, 0.9196], ["O", 0.0389, 0.804, 0.269], ["Si", 0.7565, 0.0255, 0.9526], ["Si", 0.7386, 0.7657, 0.9305], ["O", 0.4407, 0.7821, 0.3443], ["Zr", 0.4439, 0.7865, 0.892], ["O", 0.5918, 0.1121, 0.2427], ["O", 0.3104, 0.0884, 0.0054], ["O", 0.39, 0.626, 0.1953], ["Si", 0.226, 0.311, 0.1019], ["Si", 0.1502, 0.2943, 0.6345], ["O", 0.9405, 0.3907, 0.176], ["Si", 0.9329, 0.1889, 0.8548], ["Si", 0.1578, 0.1054, 0.7718], ["Si", 0.4838, 0.6558, 0.2903], ["Zr", 0.5084, 0.962, 0.2615], ["O", 0.082, 0.4015, 0.3335], ["Si", 0.5383, 0.0864, 0.9238], ["O", 0.8247, 0.4195, 0.7219], ["O", 0.408, 0.8415, 0.1108], ["Zr", 0.6871, 0.3984, 0.6235], ["Si", 0.1476, 0.8833, 0.8712], ["Si", 0.3487, 0.6641, 0.6384], ["Si", 0.8411, 0.258, 0.4539], ["O", 0.8222, 0.2731, 0.3277], ["O", 0.8162, 0.7594, 0.254], ["O", 0.7913, 0.8988, 0.9221], ["O", 0.8853, 0.2022, 0.7337], ["O", 0.4198, 0.5577, 0.5953], ["O", 0.2169, 0.6249, 0.6711], ["O", 0.8317, 0.6983, 0.8521], ["O", 0.9304, 0.1622, 0.1723], ["O", 0.2801, 0.3344, 0.6621], ["O", 0.6375, 0.8731, 0.2096], ["O", 0.2137, 0.741, 0.1426], ["O", 0.9891, 0.6155, 0.7046], ["O", 0.1322, 0.1577, 0.6574], ["O", 0.609, 0.661, 0.2326], ["Si", 0.499, 0.5048, 0.4958], ["O", 0.6684, 0.0759, 0.8732], ["O", 0.7191, 0.0385, 0.0789], ["O", 0.0835, 0.5362, 0.5148], ["O", 0.17, 0.4313, 0.1341], ["O", 0.0969, 0.0908, 0.3914], ["O", 0.8977, 0.1425, 0.4774], ["O", 0.2603, 0.2595, 0.2138], ["O", 0.9964, 0.9603, 0.5408], ["O", 0.4833, 0.9572, 0.922], ["O", 0.6095, 0.7498, 0.8906], ["O", 0.552, 0.1544, 0.0445], ["O", 0.7391, 0.733, 0.0575], ["O", 0.1359, 0.3151, 0.5065], ["O", 0.9068, 0.957, 0.3475], ["Si", 0.3416, 0.1951, 0.9298], ["Si", 0.0563, 0.4081, 0.4629], ["O", 0.2187, 0.7294, 0.3557], ["O", 0.3016, 0.929, 0.4541], ["O", 0.478, 0.5694, 0.3852], ["O", 0.8716, 0.1136, 0.9489], ["Si", 0.1341, 0.713, 0.2524], ["O", 0.0647, 0.5899, 0.2374], ["Si", 0.7008, 0.7583, 0.1851], ["Si", 0.0624, 0.4527, 0.2174], ["Zr", 0.035, 0.0914, 0.0652], ["Si", 0.9717, 0.8258, 0.559], ["O", 0.2573, 0.1875, 0.828], ["O", 0.3719, 0.6621, 0.9843], ["O", 0.9082, 0.7686, 0.4493], ["O", 0.5475, 0.3306, 0.6842], ["Si", 0.6517, 0.148, 0.1313], ["O", 0.0477, 0.1217, 0.8541], ["O", 0.4145, 0.0924, 0.6074], ["Zr", 0.4165, 0.2662, 0.5961], ["Si", 0.8613, 0.2741, 0.2016], ["O", 0.4075, 0.7356, 0.7406]]}, "run_times": ["r²SCAN and HSE06 on the channel's crystal in our DFT code (8 atoms): 26 s on 16 vCPUs (Intel Xeon).", "melt, quench and vibrations of the glass with PET-MAD, 6 runs (105 atoms): 2,096 to 2,919 s each on 4 vCPUs (AMD EPYC).", "r²SCAN relaxation of the glass in our DFT code, 6 runs (105 atoms): 147 to 298 s each on 16 vCPUs (AMD EPYC, Intel Xeon).", "levels of the glass in our DFT code, once with HSE06 and twice with dielectric-dependent PBE0, 6 runs (105 atoms): 172 to 448 s each on 16 vCPUs (AMD EPYC, Intel Xeon).", "melt and quench of the insulator on the channel with PET-MAD, 10 runs (224 atoms): 577 to 1,143 s each on 16 vCPUs (AMD EPYC, Intel Xeon).", "r²SCAN relaxation of the stack in our DFT code, 10 runs (224 atoms): 92 to 252 s each on 16 vCPUs (AMD EPYC, Intel Xeon)."]}